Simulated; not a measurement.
{"material": "bilayer TiGeTe", "family": "van der Waals bilayers", "design": {"layer": "TiGeTe"}, "joint": "bilayer TiGeTe", "method": "Two layers in vacuum, at 0 K, with their atoms and lattice relaxed in r²SCAN+rVV10 (PAW, 500 eV, and 700 eV for the lattice). They are also pressed up to 1.2 Å closer and relaxed again, and the lower minimum is kept. Stiffnesses are those between the layers' centres of mass, with each plane of atoms free to move as a whole, and that for shear is the mean of two directions. The parted layers keep the joint's lattice. Where a crystal has two unlike gaps that alternate, only one is calculated. Band gaps are found on a k-mesh, where any spin–orbit shift is r²SCAN's, and any shift to HSE06 is interpolated from a mesh that may be coarser. Energies and forces have no spin–orbit coupling or dipole correction. No other stacking, magnetic order or charge-density wave is sought.", "check_against_measurements": {"summary": "Against the shear modes of few-layer graphene, hBN and 18 stacks of chalcogenides, measured by Raman scattering or pump and probe, the mean shear stiffness was 38% off in a change between two of them, and it met the check's bar only without Bi₂Te₃ (Zhao et al., 2014), which had been set aside beforehand. It was too low in every case, and by 26 to 62% in the tellurides, among them MnBi₂Te₄ (Bartram et al., 2022), the only magnet or ternary, and one crystal's softer direction was threefold off (Froehlicher et al., 2017). Against breathing modes the normal stiffness was too low in 17 of 20 crystals, and most of its error is from Bi₂Te₃ and MnBi₂Te₄, whose measurements others contradict. The gap was 0.15 Å wider on average than 26 bulk crystals' (Crystallography Open Database), or 0.08 Å without the four whose outermost atoms are pnictogens. The work of separation missed its bar, and at 0.19 J/m² off in a change did no better than predicting none.", "properties": {"shear stiffness": {"bar": "met", "least_change_taken_as_resolved": "40%"}, "normal stiffness": {"bar": "missed, with an error in a change of 76% on all 20 crystals, against a bar of 28%, and 104% for predicting no change", "least_change_taken_as_resolved": "80%"}, "gap between the layers": {"bar": "missed, with an error in a change of 0.33 Å, against a bar of 0.15, and 0.64 for predicting no change", "least_change_taken_as_resolved": "0.35 Å"}}, "failed": {"work of separation": "an error in a change of 0.19 J/m², against a bar of 0.10 and 0.19 for predicting no change"}}, "start": "The layers began as they lie in a library's structure of the crystal, which a learned potential had relaxed. The library doesn't list that structure as measured. Their gap began at 3.23 Å. Once relaxed, they were pressed 1.2 Å closer and relaxed again, which led to the same energy, within 0.002 J/m².", "spins": "The calculation has no spin polarisation.", "k_mesh": [15, 15], "values": {"normal_stiffness_GPa_per_nm": 37.1, "breathing_mode_per_cm": 18.1, "breathing_mode_share_of_rigid_motion": 0.99, "shear_stiffness_GPa_per_nm": 34.4, "shear_modes_per_cm": [17.5, 17.5], "gap_between_outermost_nuclei_angstrom": 2.986, "nearest_atoms": "Te–Te", "nearest_distance_angstrom": 3.93, "work_of_separation_J_per_m2": 0.46, "rigid_pull_angstrom_and_J_per_m2": [[-0.3495, 0.0461], [-0.1695, 0.0091], [0.0105, 0.0], [0.1905, 0.0086], [0.3705, 0.029], [0.5505, 0.0574], [0.7305, 0.0902], [0.9105, 0.1247], [1.0905, 0.1588]], "one_layer_as_it_lies_in_the_joint": {"method": "r²SCAN+rVV10 without spin–orbit coupling", "band_gap_eV": 0}, "bilayer": {"method": "r²SCAN+rVV10 without spin–orbit coupling", "band_gap_eV": 0}}, "structure_before_relaxing": {"lattice_angstrom": [[3.6635, 0.0, 0.0], [0.0, 3.6635, 0.0], [0.0, 0.0, 32.4]], "symbols": ["Ti", "Ge", "Ge", "Te", "Ti", "Te", "Ti", "Ge", "Ge", "Te", "Ti", "Te"], "positions_angstrom": [[0.0, 1.832, 9.28], [0.0, 0.0, 11.319], [1.832, 1.832, 11.319], [1.832, 0.0, 8.05], [1.832, 0.0, 13.357], [0.0, 1.832, 14.587], [0.0, 1.832, 19.043], [0.0, 0.0, 21.081], [1.832, 1.832, 21.081], [1.832, 0.0, 17.813], [1.832, 0.0, 23.12], [0.0, 1.832, 24.35]], "layer": [0, 0, 0, 0, 0, 0, 1, 1, 1, 1, 1, 1]}, "structure": {"lattice_angstrom": [[3.6195, 0.0, 0.0], [0.0, 3.6195, 0.0], [0.0, 0.0, 30.24]], "symbols": ["Ti", "Ge", "Ge", "Te", "Ti", "Te", "Ti", "Ge", "Ge", "Te", "Ti", "Te"], "positions_angstrom": [[0.0, 1.81, 8.308], [0.0, 0.0, 10.34], [1.81, 1.81, 10.34], [1.81, 0.0, 7.03], [1.81, 0.0, 12.377], [0.0, 1.81, 13.622], [0.0, 1.81, 17.853], [0.0, 0.0, 19.89], [1.81, 1.81, 19.89], [1.81, 0.0, 16.608], [1.81, 0.0, 21.921], [0.0, 1.81, 23.2]], "layer": [0, 0, 0, 0, 0, 0, 1, 1, 1, 1, 1, 1]}, "run_times": ["r²SCAN+rVV10 relaxation of the lattice in the DFT code, 2 runs (12 atoms): 64 to 206 s each on 16 vCPUs (AMD EPYC, Intel Xeon).", "r²SCAN+rVV10 relaxation (12 atoms): 8 s on 16 vCPUs (AMD EPYC).", "r²SCAN+rVV10 relaxation, 2 runs (6 atoms): 87 to 88 s each on 4 vCPUs (AMD EPYC).", "r²SCAN+rVV10 single points, 7 runs (12 atoms): 34 to 643 s each on 16 vCPUs (AMD EPYC, Intel Xeon).", "r²SCAN+rVV10 band edges, 2 runs (6 to 12 atoms): 10 to 22 s each on 16 vCPUs (AMD EPYC, Intel Xeon)."]}